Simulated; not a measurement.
{"formula": "BaRhO3", "space_group": "P6_3/mmc", "property": "Bader charges", "method": {"name": "r²SCAN, with Bader's analysis of the density", "program": "our DFT code", "known_error": "In our tests on over 100 crystals, our DFT code's and VASP's mean charges of an element differed by 0.01 e in the median, and by about 0.3 e at most, in perchlorates, where our DFT code's match a calculation with all the electrons."}, "notes": ["A Bader charge is not an oxidation state: in a salt it's usually smaller, and in an alloy it also counts how the atoms share the space.", "Our own script averages the atoms' charges, and gives any maximum of the density on a bond between two like atoms of a non-metal or metalloid to those atoms.", "Electrons between the atoms, as in an electride, count as an atom's unless the density has a maximum there.", "The remaining notes are on the crystal's structure and ground state.", "A crystal with this formula and space group has been made, but this one began from another, predicted structure, and needn't have the same arrangement of atoms.", "Without a U, r²SCAN can turn an insulating oxide or halide with moments into a metal.", "r²SCAN can give a metal moments that are too large, or that the real one lacks, and can choose the wrong order."], "caution": "The crystal's structure or ground state is in some doubt; see the notes after the results.", "values": {"mean_charges_e": {"Ba": 1.65, "Rh": 1.47, "O": -1.04}, "mean_basin_volumes_Å3": {"Ba": 23.1, "Rh": 10.4, "O": 12.7}}, "structure": {"cell": {"a": 5.757, "c": 4.983}, "sites": [["Ba", "2c", "1/3", "2/3", 0.25], ["Rh", "2a", 0, 0, 0], ["O", "6h", 0.8426, 0.6852, 0.25]], "relaxed_in": "r²SCAN", "starting_structure": "a calculated one from the Alexandria database"}, "ground_state": {"method": "r²SCAN", "program": "our DFT code", "energy_above_hull_meV_per_atom": 5, "magnetic_order": "ferromagnetic", "kind_of_order_is_decided_in_this_method": false}, "notes_on_the_results": {"notes": ["The remaining notes are on the crystal's structure and ground state.", "The crystal lies 5 meV per atom above another structure of this formula, one from our own calculations in space group Pnma.", "The magnetic order is undecided, since the lowest states are too close to rank with confidence.", "The Rh ions lie on a symmetry axis and, by a rough count from the net moment, may have their d level partly filled, and no run started from a Jahn–Teller distortion that alternates from ion to ion. So r²SCAN could have missed a gap that needs such a distortion, or an order of the orbitals or charges."]}, "run_times": {"this_property": ["Our DFT code, r²SCAN single point with Bader charges (10 atoms, 10×10×10 k-mesh, spin-polarised): 21 s on 16 vCPUs (AMD EPYC)."]}}